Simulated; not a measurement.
{"formula": "PdCr2Ta4Se12", "space_group": "C2/m", "property": "magnetic ground state among collinear orders", "method": {"name": "r²SCAN+rVV10", "program": "dft", "known_error": "On metals of V to Ni other than oxides and halides in our tests, it told rightly whether a magnet has a net moment or is an antiferromagnet in 82 of 96, made strong magnets' net moments 14% too large on average, and gave moments to 13 of 22 that have no magnetic order. Its competing phases and elements may have used any of our builds. Put on one zero, their energies agreed within 0.13 meV per atom in nine of ten, but about one magnetic run in fifty ended in another state."}, "notes": ["The moments are spins alone, and a site's is that within a sphere whose radius is about 0.4 of its atom's shortest bond.", "A label such as Ta2 counts that element's sites, in the structure's order.", "The values with spin–orbit coupling rest on a further run, with no atom moved and the spins started along c. All the others leave it out.", "Moments that are too large can reverse the polarisation's sign, as they do in iron.", "In our tests, without rVV10, r²SCAN made most magnetic metals' net moments too large, a few by over half. A weak moment can be several times too large, and even a large one may not be real.", "Without a U, r²SCAN+rVV10 can turn an insulating sulfide or selenide with moments into a metal, as r²SCAN did GaV₄S₈ in our tests, though most such metals had no gap in HSE06 either."], "caution": "Some of these results are doubtful; see the notes after them.", "structure": {"cell": {"a": 13.456, "b": 3.484, "c": 18.76, "beta": 106.09}, "sites": [["Pd", "2a", 0, 0, 0], ["Cr", "4i", 0.0272, 0, 0.287], ["Ta", "4i", 0.3327, 0, 0.5779], ["Ta", "4i", 0.4875, 0, 0.8487], ["Se", "4i", 0.0246, 0, 0.4153], ["Se", "4i", 0.12, 0, 0.9224], ["Se", "4i", 0.1357, 0, 0.1174], ["Se", "4i", 0.314, 0, 0.4361], ["Se", "4i", 0.3402, 0, 0.7187], ["Se", "4i", 0.3967, 0, 0.2403]], "relaxed_in": "r²SCAN+rVV10", "starting_structure": "a calculated one from the Open Quantum Materials Database"}, "values": {"magnetic_order": "ferromagnetic", "kind_of_order_is_decided_in_this_method": false, "net_moment_μB_per_formula_unit": 6.31, "magnetisation_T": 0.17, "site_moments_μB": {"Cr": 2.71, "Ta2": 0.07, "Se5": -0.05, "Se6": -0.07}, "spin_polarisation_at_fermi_level_percent": -77, "with_spin_orbit": {"sizes_of_spin_moments_μB": {"Cr": 2.71}, "net_spin_moment_μB_per_formula_unit": 6.2}, "without_it_on_the_same_k_points": {"sizes_of_spin_moments_μB": {"Cr": 2.71}, "net_spin_moment_μB_per_formula_unit": 6.21}, "list_of_orders": [{"order": "parallel spins", "energy_meV_per_magnetic_atom": 0}, {"order": "spins opposed in none of the Cr–Cr pairs at 3.48 Å, all at 6.95 Å and none at 10.59 Å", "energy_meV_per_magnetic_atom": 2.0}, {"order": "spins opposed in none of the Cr–Cr pairs at 3.48 Å, none at 6.95 Å and all at 10.59 Å", "energy_meV_per_magnetic_atom": 3.7}, {"order": "spins opposed in none of the Cr–Cr pairs at 3.48 Å, all at 6.95 Å and all at 10.59 Å", "energy_meV_per_magnetic_atom": 6.0}, {"order": "spins opposed in all of the Cr–Cr pairs at 3.48 Å, half at 6.95 Å and all at 10.59 Å", "energy_meV_per_magnetic_atom": 37}]}, "ground_state": {"method": "r²SCAN+rVV10", "program": "dft", "energy_above_hull_meV_per_atom": 61}, "notes_on_the_results": {"notes": ["By their coarse meshes of k-points, the list's energies can be several meV off.", "The polarisation is averaged over about 0.1 eV, and is negative since it favours the minority spin.", "The magnetic order is undecided, since the lowest states are too close to rank with confidence. One of them has opposed spins and no net moment, and the values are for another.", "This is the lowest state found from 20 collinear starts. The list's distances and energies, per Cr, are from rougher runs with fewer k-points, on the structure relaxed from parallel spins. With the two compared states relaxed and with the full k-points, the best other state lies 2.1 meV per Cr higher. The list leaves out further states, from +26 up."]}}